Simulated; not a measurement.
{"fragment": "CH2C(C)OH", "formula": "C3H3O", "face": "Cu(111)", "about": "Part of a network of reactions for the thermal atomic layer deposition of Cu on itself. The slab was cut from the crystal at rev-vdW-DF2's lattice (a = 3.608 Å), and is 6.2 Å thick, with its lowest 50% of atoms held. In rev-vdW-DF2's tests of this slab with Cl, CO and an adatom, a finer k-mesh than the energies' moved an energy of adsorption by up to 0.02 eV (1.4%), a wider cell (where the site was the same) by 0.03 eV (2.2%), and more held layers by 0.04 eV (3.0%), where the percentages are of those energies' mean size.", "method": "Plane-wave PAW DFT. rev-vdW-DF2 made the structures and vibrations, from starts that learned potentials proposed, and r²SCAN+rVV10, optB88-vdW and RPBE are single points on those structures. optB88-vdW is close kin to rev-vdW-DF2, so their agreement shows little, and RPBE has no dispersion, so it binds large fragments too weakly. A star marks what is adsorbed. Each fragment is alone in its cell on a clean face, where a film that grows is crowded and rough. Energies are electronic, with no zero-point energy unless they say so. The slab is Cu64, with its lowest 32 atoms held, in a cell of 0.90 nm² by 25 Å, with a dipole correction. Its k-mesh is 2×2 shifted for structures and 4×4 shifted for energies, which are extrapolated from a Gaussian smearing of 0.2 eV. Each energy had a search for lower electronic states. rev-vdW-DF2's also tested for a magnet, and the other methods have spin only where it found one. Free molecules and solids were relaxed in rev-vdW-DF2 too, in cells and meshes of their own, and each method has one cutoff for them and the slab. Atoms count as bonded within 1.22 times the sum of their covalent radii plus 0.1 Å, and hollows of different stacking aren't told apart. Wavenumbers are with the slab held still, so by the reduced mass the stretch of a bond to one of its atoms is too low, by up to about half where that atom is much the lighter.", "search": "The learned potential PET-MAD relaxed 112 starts, which were made by docking it at random sites. It then tried 64 changes to the lowest. Another learned potential relaxed 144 more starts. DFT relaxed 5 of the proposed structures.", "known_errors": ["Against 9 binding energies of H, O and small molecules on Ru, Rh and Ir, derived from measurements, the mean absolute error was 0.33 eV (29% of the mean size) in rev-vdW-DF2, 0.49 (43%) in r²SCAN+rVV10, 0.33 (29%) in optB88-vdW and 0.29 (25%) in RPBE. In rev-vdW-DF2, all of them were too strong. RPBE's error is mostly that of NH₃ and two alkanes, which it binds too weakly or not at all. In rev-vdW-DF2, 7 differences between them of over 0.2 eV (0.61 on average) were 25% off, and 100% had the right sign. So rev-vdW-DF2 missed our pass mark (0.2 eV and 25%, with differences under 50% off and 85% right in sign). Trends between faces are barely tested. No measured case had a halogen, a precursor or a large ligand, or was on Mo or a compound.", "A random 75 early fragments were searched again, about three times as hard and from another seed. In rev-vdW-DF2 that found a state over 0.1 eV lower (3% of a mean formation energy) in 6 of them, by at most 0.8 eV. The larger ones among them had had about 50 to 65 starts on PET-MAD, where later ones have 112."], "formation_energy_eV": {"reaction": "3 CH4(g) + H2O(g) → CH2C(C)OH* + 5.5 H2(g)", "rev-vdW-DF2": 5.13, "r²SCAN+rVV10": 5.47, "optB88-vdW": 5.07, "RPBE": 6.13, "range": "1.06 eV, 19% of their mean size (0.40 eV without RPBE)", "signs": "agree"}, "in_rev-vdW-DF2": {"bonded": "C to 3 Cu", "bonds_to_the_slab_Å": {"C1–Cu(s)": [1.91, 1.93, 1.95]}, "own_bonds_Å": {"C1–C2": 1.44, "C2–C3": 1.36, "C3–H4": 1.09, "C3–H5": 1.09, "C2–O6": 1.37, "O6–H7": 0.98}, "bader_charge_e": -0.47, "bader_charges_e": {"C1": -0.54, "C2": 0.52, "C3": -0.02, "H4": 0.06, "H5": 0.04, "O6": -1.07, "H7": 0.54}, "work_function_eV": {"clean": 5.02, "with_it": 5.1}, "d_band_centre_of_the_bonded_atoms_when_clean_eV": -2.44, "largest_move_of_a_slab_atom_Å": 0.11, "wavenumbers_cm-1": "33 60 63 224 251 300 424 495 555 585 634 819 938 985 1208 1283 1375 1534 3074 3179 3523", "poses_and_their_eV_above_it_on_the_structures_mesh": [["C to 3 Cu", 0.0], ["C to 3 Cu; C to 1 Cu", 0.06], ["C to 3 Cu; C to 1 Cu (×2)", 0.1], ["C to 3 Cu; C to 1 Cu", 0.1]], "structure_Å": "C1 0.00 0.00 1.26; C2 -0.04 0.00 2.70; C3 0.02 1.12 3.46; H4 -0.03 1.07 4.54; H5 0.10 2.10 2.98; O6 -0.14 -1.21 3.33; H7 -0.17 -1.91 2.64; Cu(s) -0.06 -1.48 0.05; Cu(s) -1.33 0.82 0.10; Cu(s) 1.26 0.85 0.08"}, "run_times": ["a search for a fragment's poses with the learned potential PET-MAD (71 atoms): 518 s on 16 vCPUs (Intel Xeon).", "relaxations with a learned potential, and not DFT (71 atoms): 25 s on one shared H100.", "rev-vdW-DF2 relaxation of a slab, 6 runs (64 to 71 atoms): 33 to 265 s each on 16 vCPUs (AMD EPYC, Intel Xeon).", "rev-vdW-DF2 single point on a slab, with a search for lower electronic states, 4 runs (64 to 71 atoms): 22 to 726 s each on 16 vCPUs (AMD EPYC, Intel Xeon).", "r²SCAN+rVV10 single point on a slab, with a search for lower electronic states, 2 runs (64 to 71 atoms): 210 to 888 s each on 16 vCPUs (AMD EPYC, Intel Xeon).", "optB88-vdW single point on a slab, with a search for lower electronic states, 2 runs (64 to 71 atoms): 73 to 211 s each on 16 vCPUs (Intel Xeon).", "RPBE single point on a slab, with a search for lower electronic states, 2 runs (64 to 71 atoms): 50 to 155 s each on 16 vCPUs (AMD EPYC, Intel Xeon).", "rev-vdW-DF2 force constants of an adsorbate by finite differences in the DFT code, 2 runs (71 atoms): 279 to 336 s each on 16 vCPUs (AMD EPYC)."]}